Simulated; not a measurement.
{"formula": "Y2Ir3Si4", "space_group": "Cmce", "property": "plasma frequency and Fermi velocity", "method": {"name": "r²SCAN", "program": "The DFT code and BoltzTraP2 26.3.1", "known_error": "In our tests on 28 metals, its plasma frequencies missed the measured ones by 13% in the median and were mostly too high, most of all in the magnets Fe and FeSn, at 1.7 and 2.6 times the measured."}, "notes": ["BoltzTraP2 interpolated the bands from 2240 irreducible k-points. The sums over the Fermi surface are at 300 K, without spin–orbit coupling. The plasma frequency is Drude's, unscreened. All electrons are taken to have one mean free path λ, which isn't calculated. Correlations that make electrons heavier are left out."], "values": {"plasma_frequency_eV": 3.34, "rms_fermi_velocity_1e5_m_per_s": 4.32, "resistivity_times_mean_free_path_1e-16_ohm_m2": 21.9, "lowest_plasma_frequency_eV": 2.89, "highest_plasma_frequency_eV": 4.0, "resistivity_times_mean_free_path_along_best_axis_1e-16_ohm_m2": 16.9, "resistivity_times_mean_free_path_along_worst_axis_1e-16_ohm_m2": 30.8}, "structure": {"cell": {"a": 5.58, "b": 14.658, "c": 7.152}, "sites": [["Y", "8f", 0, 0.1065, 0.405], ["Ir", "4a", 0, 0, 0], ["Ir", "8e", 0.25, 0.2714, 0.25], ["Si", "8e", 0.25, 0.4368, 0.25], ["Si", "8f", 0, 0.1813, 0.0243]], "relaxed_in": "r²SCAN", "starting_structure": "a calculated one from the Alexandria database"}, "ground_state": {"method": "r²SCAN", "program": "dft", "energy_above_hull_meV_per_atom": 115, "magnetic_order": "none"}, "notes_on_the_results": {"notes": ["The plasma frequency is 4.00 eV along c, 3.04 along a and 2.89 along b, with a root mean square of 3.34. On their own k-mesh, these sums have 0.37 states per eV and atom at the Fermi level.", "The resistivity times λ is 16.9 × 10⁻¹⁶ Ω m² along c, 22.1 along a and 30.8 along b, with a harmonic mean of 21.9."]}, "run_times": {"this_property": ["r²SCAN single point with band energies, 11 runs (18 atoms, 160 k-points): from 17 s (bands at 320 k-points) to 70 s (bands at 855 k-points) on 16 vCPUs, summing to 7.8 min.", "BoltzTraP2, band interpolation and Boltzmann transport, 5 runs (18 atoms): from 5 s (6 bands, 60 irreducible k-points) to 29 s (7 bands, 2,240 irreducible k-points) on 4 vCPUs (AMD EPYC), summing to 53 s.", "Together these used 2.1 vCPU-hours."]}}